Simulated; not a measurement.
{"formula": "Sr4Ag2Ga", "space_group": "R-3m", "property": "plasma frequency and Fermi velocity", "method": {"name": "r²SCAN", "program": "The DFT code and BoltzTraP2 26.3.1", "known_error": "In our tests on 28 metals, its plasma frequencies missed the measured ones by 13% in the median and were mostly too high, most of all in the magnets Fe and FeSn, at 1.7 and 2.6 times the measured."}, "notes": ["BoltzTraP2 interpolated the bands from 663 irreducible k-points. The sums over the Fermi surface are at 300 K, without spin–orbit coupling. The plasma frequency is Drude's, unscreened. All electrons are taken to have one mean free path λ, which isn't calculated. Correlations that make electrons heavier are left out."], "values": {"plasma_frequency_eV": 2.66, "rms_fermi_velocity_1e5_m_per_s": 3.89, "resistivity_times_mean_free_path_1e-16_ohm_m2": 29.9, "lowest_plasma_frequency_eV": 2.63, "highest_plasma_frequency_eV": 2.67, "resistivity_times_mean_free_path_along_best_axis_1e-16_ohm_m2": 28.8, "resistivity_times_mean_free_path_along_worst_axis_1e-16_ohm_m2": 30.4}, "structure": {"cell": {"a": 5.518, "c": 26.766}, "sites": [["Sr", "6c", 0, 0, 0.1233], ["Sr", "6c", 0, 0, 0.3732], ["Ag", "6c", 0, 0, 0.25], ["Ga", "3a", 0, 0, 0]], "relaxed_in": "r²SCAN", "starting_structure": "a calculated one from the Alexandria database"}, "ground_state": {"method": "r²SCAN", "program": "dft", "energy_above_hull_meV_per_atom": 66, "magnetic_order": "none"}, "notes_on_the_results": {"notes": ["The plasma frequency is 2.67 eV in the ab plane and 2.63 along c, with a root mean square of 2.66. On their own k-mesh, these sums have 0.60 states per eV and atom at the Fermi level.", "The resistivity times λ is 30.4 × 10⁻¹⁶ Ω m² in the ab plane and 28.8 along c, with a harmonic mean of 29.9."]}, "run_times": {"this_property": ["r²SCAN single point with band energies, 2 runs (7 atoms, 196 k-points): 13 s (bands at 42 k-points) and 23 s (bands at 98 k-points) on 4 vCPUs (AMD EPYC).", "r²SCAN single point with band energies, 5 runs (7 atoms, 196 k-points): from 10 s to 17 s (both of those: bands at 320 k-points) on 16 vCPUs (AMD EPYC), summing to 70 s.", "BoltzTraP2, band interpolation and Boltzmann transport, 4 runs (7 atoms, 4 bands): from 3 s (42 irreducible k-points) to 6 s (663 irreducible k-points) on 4 vCPUs (AMD EPYC), summing to 16 s.", "Together these used 22 vCPU-minutes."]}}